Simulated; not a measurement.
{"formula": "Ba2SiSe4", "space_group": "P2_1/m", "property": "surface energy and band edges", "of": {"face": "(0 0 1)", "termination": "Ba, with Se at 0.51 Å beneath it as cut"}, "method": {"name": "r²SCAN+rVV10 on a slab, with HSE06 for the band edges that are marked so", "program": "dft", "known_error": "In our tests on ten faces, ionisation energies were on average 0.4 eV off in HSE06 and 0.8 in r²SCAN, and up to 1.1 and 1.7 too low (MgO), and seven faces' affinities 0.3 and 0.4 eV off on average, and up to 0.9 and 1.2; the surface energy is untested."}, "notes": ["The band edges are the crystal's own, and leave out the face's states in the gap.", "The cut breaks 12.4 Ba–Se (3.31 to 3.36 Å) bonds per nm², for the two new faces together.", "The slab is bare and stoichiometric. A learned potential (PET-OMat) chose its cut and starting positions, from which r²SCAN+rVV10 relaxed it, with its middle held. A reconstruction may have been missed.", "The remaining notes are on the crystal's structure and ground state.", "The gap in r²SCAN+rVV10 is typically 20 to 30% too narrow, by our tests."], "caution": "The crystal's structure or ground state is in some doubt; see the notes after the results.", "structure": {"cell": {"a": 6.878, "b": 7.03, "c": 9.194, "beta": 109.24}, "sites": [["Ba", "2e", 0.2088, 0.25, 0.0415], ["Ba", "2e", 0.2956, 0.25, 0.5813], ["Si", "2e", 0.8007, 0.25, 0.2148], ["Se", "2e", 0.589, 0.25, 0.3595], ["Se", "2e", 0.6444, 0.25, 0.9534], ["Se", "4f", 0.0112, 0.5052, 0.277]], "relaxed_in": "r²SCAN+rVV10", "starting_structure": "a calculated one from the Materials Project", "slab": {"atoms": 42, "thickness_A": 26.0, "surface_cell": {"a": 6.88, "b": 7.03, "gamma": 90.0}}}, "values": {"surface_energy_J_per_m2": 0.47, "ionisation_energy_eV": 4.39, "electron_affinity_eV": 1.63, "ionisation_energy_hse06_eV": 4.67, "electron_affinity_hse06_eV": 1.42, "gap_at_face_eV": 2.56, "filled_surface_states_above_valence_top_eV": 0.2, "tensile_surface_stress_averaged_over_directions_N_per_m": 0.4, "outer_atoms_move_out_from_slab_middle_A": {"Ba": -0.4}}, "ground_state": {"method": "r²SCAN+rVV10", "program": "dft", "energy_above_hull_meV_per_atom": 0, "magnetic_order": "none"}, "notes_on_the_results": {"notes": ["The remaining notes are on the crystal's structure and ground state.", "Learned potentials relaxed some other structures of this formula and put them higher, and DFT didn't calculate them, so one may still be lower."]}, "run_times": {"this_property": ["The learned potential PET-OMat, first guess at the structure, which DFT may not use (14 atoms): 7 s on 4 vCPUs (Intel Xeon).", "The learned potential PET-OMat, screening and relaxations of candidate slabs, 3 runs (at most 128 atoms): from 33 s (1 face) to 3.7 min (14 faces) on 16 vCPUs (Intel Xeon), summing to 5.0 min.", "r²SCAN+rVV10 relaxation in a fixed cell, 6 runs (cell with vacuum): from 17 s (28 atoms, 9 k-points, 5 steps) to 46 s (42 atoms, 6 k-points, 5 steps) on 16 vCPUs (AMD EPYC), summing to 2.9 min.", "r²SCAN+rVV10 single point, 7 runs (cell with vacuum): from 13 s (28 atoms, 9 k-points) to 27 s (42 atoms, 9 k-points) on 16 vCPUs (AMD EPYC), summing to 2.1 min.", "r²SCAN+rVV10 single point, 5 runs: from 12 s (14 atoms, 3×3×3 k-mesh) to 22 s (28 atoms, 4 k-points, cell with vacuum) on 4 vCPUs (AMD EPYC), summing to 81 s.", "r²SCAN+rVV10 single point with band energies, 3 runs (42 atoms, cell with vacuum): from 48 s (9 k-points, bands at 14 k-points) to 70 s (6 k-points, bands at 17 k-points) on 16 vCPUs (AMD EPYC), summing to 3.0 min.", "r²SCAN+rVV10 single point with band energies, 2 runs (14 atoms, bands at 1 k-point): 10 s (24 k-points) and 11 s (3×3×3 k-mesh) on 4 vCPUs (AMD EPYC).", "HSE06 single point with band energies (14 atoms, 24 k-points, bands at 1 k-point): 34 s on 16 vCPUs (AMD EPYC).", "HSE06 single point, 3 runs (28 atoms, 4 k-points, cell with vacuum): 13 to 19 min each on 16 vCPUs (AMD EPYC), summing to 45 min.", "Together these used 16 vCPU-hours.", "These runs were for 3 cuts of its faces together."]}}